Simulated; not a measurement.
{"series": "A free film of polar orthorhombic (Pca2₁) ZrO2 with (111) faces, 3 layers of cations thick, bare", "what_changes": "the strain", "about": "These values are gathered from the members' own records, and the series may have further members that aren't given here. A pair of members is compared in the methods that have both. The methods disagree on it if two put it in opposite orders, each by more than any stated margin, and it's otherwise too close to tell if one is within that margin. Signs are counted likewise. A percentage is null where the mean size is within the margin. Agreement between methods doesn't show that they're right.", "quantities": [{"quantity": "the film's energy over the compound's usual crystal, in meV per cation", "methods_and_checks": ["Single points, in VASP unless another code is named, on r²SCAN+rVV10 structures that the learned potential PET-MAD searched, at 0 K with static nuclei. One-shot HSE06 is HSE06's energy and levels on r²SCAN+rVV10's orbitals, without self-consistency. r²SCAN+rVV10's bare surface energies, as means over Wulff shapes, against 17 measured on oxides, nearly all by calorimetry on powders: 28% off on average (our mark is 25%), and 7 are too large in size; the changes between them are 79% off (mark 50%), and 37 of 49 go the right way. This missed our marks. The measurements disagree too: monoclinic ZrO2 has 3.45 J/m² by its heat of solution (Radha et al., 2009), and 1.93 by that of adsorbing water (Drazin and Castro, 2015). r²SCAN+rVV10's shifts of the outer atoms, against 18 from diffraction on TiO2, Al2O3, MgO and ZnO: 64% off on average (our mark is 40%), and 12 are too large in size; 16 of 18 have the right sign. This missed our marks. A search with twice the effort, from another seed, found a lower form, by over 0.02 J/m², in 0 of 40 bare films that keep their phase. The largest gain was 0.00 J/m², or 0% of their mean surface energy. The records give the forms so found, but a film with no such start may have missed as much."], "members": [{"member": "at its crystal's own lattice", "note": "Its faces have over 11 μC/cm² of uncancelled charge.", "r²SCAN+rVV10": 758.9, "r²SCAN": 665.1, "PBEsol": 638.9, "LDA": 735.6, "one-shot HSE06": 630.1, "HSE06": 629.7}, {"member": "with its lattice free", "note": "It has left its phase, as it was cut.", "r²SCAN+rVV10": 623.8, "r²SCAN": 552.6, "PBEsol": 507.5, "LDA": 555.4, "one-shot HSE06": 511.7, "HSE06": 509.8}], "agreement": {"margin": 5.0, "all methods": {"on_each_member's_sign": {"agree": 2, "disagree": 0}, "on_each_pair's_order": {"agree": 1, "disagree": 0}}, "r²SCAN against r²SCAN+rVV10": {"on_each_member's_sign": {"agree": 2, "disagree": 0}, "on_each_pair's_order": {"agree": 1, "disagree": 0}, "mean_difference": -82.5, "mean_absolute_difference_as_percent_of_the_mean_size": 11.9, "mean_absolute_difference_in_changes_between_members_as_percent_of_their_mean_size": 16.7}, "PBEsol against r²SCAN+rVV10": {"on_each_member's_sign": {"agree": 2, "disagree": 0}, "on_each_pair's_order": {"agree": 1, "disagree": 0}, "mean_difference": -118.0, "mean_absolute_difference_as_percent_of_the_mean_size": 17.1, "mean_absolute_difference_in_changes_between_members_as_percent_of_their_mean_size": 2.7}, "LDA against r²SCAN+rVV10": {"on_each_member's_sign": {"agree": 2, "disagree": 0}, "on_each_pair's_order": {"agree": 1, "disagree": 0}, "mean_difference": -45.8, "mean_absolute_difference_as_percent_of_the_mean_size": 6.6, "mean_absolute_difference_in_changes_between_members_as_percent_of_their_mean_size": 33.4}, "one-shot HSE06 against r²SCAN+rVV10": {"on_each_member's_sign": {"agree": 2, "disagree": 0}, "on_each_pair's_order": {"agree": 1, "disagree": 0}, "mean_difference": -120.0, "mean_absolute_difference_as_percent_of_the_mean_size": 17.4, "mean_absolute_difference_in_changes_between_members_as_percent_of_their_mean_size": 12.4}, "HSE06 against r²SCAN+rVV10": {"on_each_member's_sign": {"agree": 2, "disagree": 0}, "on_each_pair's_order": {"agree": 1, "disagree": 0}, "mean_difference": -122.0, "mean_absolute_difference_as_percent_of_the_mean_size": 17.6, "mean_absolute_difference_in_changes_between_members_as_percent_of_their_mean_size": 11.3}}}, {"quantity": "the film's gap, in eV", "methods_and_checks": ["Single points, in VASP unless another code is named, on r²SCAN+rVV10 structures that the learned potential PET-MAD searched, at 0 K with static nuclei. One-shot HSE06 is HSE06's energy and levels on r²SCAN+rVV10's orbitals, without self-consistency. The crystals' ionisation energies in HSE06, one-shot or self-consistent, against 9 from photoemission on oxides and GaN: 7% off on average (our mark is 10%), and 3 are too large in size; the changes between them are 71% off (mark 50%), and 24 of 27 go the right way. This missed our marks. A search with twice the effort, from another seed, found a lower form, by over 0.02 J/m², in 0 of 40 bare films that keep their phase. The largest gain was 0.00 J/m², or 0% of their mean surface energy. The records give the forms so found, but a film with no such start may have missed as much. One-shot gaps are wider than self-consistent ones by 10% in TiO2, 32% in CeO2, and within 5% of them in our other compounds that had both."], "members": [{"member": "at its crystal's own lattice", "note": "Its faces have over 11 μC/cm² of uncancelled charge.", "r²SCAN+rVV10": 3.71, "one-shot HSE06": 4.9, "HSE06": 4.75}, {"member": "with its lattice free", "note": "It has left its phase, as it was cut.", "r²SCAN+rVV10": 4.5, "one-shot HSE06": 5.74, "HSE06": 5.64}], "agreement": {"margin": 0.05, "all methods": {"on_each_member's_sign": {"agree": 2, "disagree": 0}, "on_each_pair's_order": {"agree": 1, "disagree": 0}}, "one-shot HSE06 against r²SCAN+rVV10": {"on_each_member's_sign": {"agree": 2, "disagree": 0}, "on_each_pair's_order": {"agree": 1, "disagree": 0}, "mean_difference": 1.22, "mean_absolute_difference_as_percent_of_the_mean_size": 29.6, "mean_absolute_difference_in_changes_between_members_as_percent_of_their_mean_size": 6.3}, "HSE06 against r²SCAN+rVV10": {"on_each_member's_sign": {"agree": 2, "disagree": 0}, "on_each_pair's_order": {"agree": 1, "disagree": 0}, "mean_difference": 1.09, "mean_absolute_difference_as_percent_of_the_mean_size": 26.6, "mean_absolute_difference_in_changes_between_members_as_percent_of_their_mean_size": 12.7}}}, {"quantity": "the vacuum's level beside the polarisation's negative face, over that beside its positive one, in eV", "methods_and_checks": ["Single points, in VASP unless another code is named, on r²SCAN+rVV10 structures that the learned potential PET-MAD searched, at 0 K with static nuclei. One-shot HSE06 is HSE06's energy and levels on r²SCAN+rVV10's orbitals, without self-consistency. It hasn't been checked against measurements. A search with twice the effort, from another seed, found a lower form, by over 0.02 J/m², in 0 of 40 bare films that keep their phase. The largest gain was 0.00 J/m², or 0% of their mean surface energy. The records give the forms so found, but a film with no such start may have missed as much."], "members": [{"member": "at its crystal's own lattice", "note": "Its faces have over 11 μC/cm² of uncancelled charge.", "r²SCAN+rVV10": 0.77, "r²SCAN": 0.78, "PBEsol": 0.71, "LDA": 0.71}, {"member": "with its lattice free", "note": "It has left its phase, as it was cut.", "r²SCAN+rVV10": 0.0, "r²SCAN": 0.0, "PBEsol": 0.0, "LDA": 0.0}], "agreement": {"margin": 0.05, "all methods": {"on_each_member's_sign": {"agree": 1, "disagree": 0, "too_close_to_tell": 1}, "on_each_pair's_order": {"agree": 1, "disagree": 0}}, "r²SCAN against r²SCAN+rVV10": {"on_each_member's_sign": {"agree": 1, "disagree": 0, "too_close_to_tell": 1}, "on_each_pair's_order": {"agree": 1, "disagree": 0}, "mean_difference": 0.005, "mean_absolute_difference_as_percent_of_the_mean_size": 1.3, "mean_absolute_difference_in_changes_between_members_as_percent_of_their_mean_size": 1.3}, "PBEsol against r²SCAN+rVV10": {"on_each_member's_sign": {"agree": 1, "disagree": 0, "too_close_to_tell": 1}, "on_each_pair's_order": {"agree": 1, "disagree": 0}, "mean_difference": -0.03, "mean_absolute_difference_as_percent_of_the_mean_size": 7.8, "mean_absolute_difference_in_changes_between_members_as_percent_of_their_mean_size": 7.8}, "LDA against r²SCAN+rVV10": {"on_each_member's_sign": {"agree": 1, "disagree": 0, "too_close_to_tell": 1}, "on_each_pair's_order": {"agree": 1, "disagree": 0}, "mean_difference": -0.03, "mean_absolute_difference_as_percent_of_the_mean_size": 7.8, "mean_absolute_difference_in_changes_between_members_as_percent_of_their_mean_size": 7.8}}}]}